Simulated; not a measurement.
{"material": "amorphous As₂₉Ge₁₅S₄₆Te₁₀", "nominal_atomic_percent": {"As": 29.0, "Ge": 15.0, "S": 46.0, "Te": 10.0}, "how_its_cells_were_made": "A learned potential (a NEP) cooled 6 melts of about 100 atoms (starting temperature 1200 K) at 0.7 K/ps, under 0.3 GPa, and another, PET-MAD, annealed them. VASP, in r²SCAN+rVV10 without spin, then relaxed each glass's atoms and volume at 0 K. The melts were cooled under a load, which was chosen to bring six trial glasses near their measured densities. So fast a quench leaves more disorder than a real glass has, and the composition may really crystallise or unmix.", "cell": "Number 3 of 6. One cell's values scatter about the glass's.", "atoms_in_the_cell": {"As": 28, "Ge": 15, "S": 45, "Te": 10}, "structure": {"method": "A learned potential's quench, last relaxed in r²SCAN+rVV10 by our DFT code.", "cubic_cell_side_angstrom": 13.923, "positions_angstrom": {"As": [[4.62, 7.17, 2.83], [1.38, 9.83, 1.96], [5.74, 6.24, 6.67], [3.52, 12.76, 10.0], [12.83, 9.74, 4.4], [5.97, 4.97, 10.37], [13.17, 11.06, 2.36], [4.11, 7.36, 8.2], [0.55, 13.56, 12.22], [10.28, 5.01, 5.99], [12.13, 9.29, 8.37], [11.53, 11.14, 12.31], [12.72, 2.87, 0.46], [6.0, 9.9, 10.19], [12.62, 12.91, 13.67], [4.04, 11.28, 0.89], [6.03, 0.43, 8.21], [6.58, 4.32, 8.02], [13.65, 9.16, 10.42], [5.18, 4.73, 2.31], [6.68, 11.82, 3.17], [12.56, 11.57, 7.45], [4.25, 2.19, 8.7], [9.73, 4.95, 11.01], [4.47, 10.62, 3.26], [13.67, 13.19, 3.7], [6.86, 0.27, 10.53], [9.27, 11.35, 13.42]], "Ge": [[8.95, 9.47, 2.47], [8.95, 4.87, 8.1], [2.87, 4.4, 0.04], [3.13, 13.86, 2.95], [6.11, 1.08, 4.05], [13.24, 3.12, 6.23], [0.49, 2.05, 12.75], [2.35, 4.93, 6.34], [2.2, 6.44, 3.03], [6.34, 8.84, 13.8], [7.99, 3.12, 2.95], [0.15, 5.24, 12.04], [10.94, 0.39, 12.63], [11.23, 1.95, 3.86], [1.43, 9.34, 7.42]], "S": [[5.05, 13.41, 11.55], [0.18, 3.31, 10.93], [6.74, 8.27, 11.68], [9.26, 6.6, 9.49], [9.81, 11.36, 1.73], [2.44, 5.74, 8.37], [3.33, 8.71, 6.47], [12.4, 1.16, 6.93], [6.59, 13.08, 5.05], [6.19, 11.06, 0.08], [12.89, 5.05, 0.05], [11.73, 0.06, 2.77], [1.08, 6.14, 4.95], [10.94, 2.57, 12.95], [8.95, 13.58, 13.36], [7.67, 4.49, 11.82], [7.41, 5.17, 2.37], [3.08, 12.05, 4.26], [13.53, 8.1, 7.09], [7.6, 9.96, 4.16], [2.61, 0.82, 9.46], [8.22, 8.07, 0.88], [11.49, 11.21, 5.41], [1.81, 9.34, 9.62], [4.43, 13.51, 1.18], [5.06, 4.69, 0.06], [12.24, 4.9, 7.14], [4.89, 3.0, 10.75], [1.09, 0.35, 2.18], [1.47, 2.88, 6.7], [10.12, 3.28, 2.47], [1.99, 4.4, 2.1], [4.37, 4.83, 5.41], [6.96, 1.39, 2.0], [2.6, 2.26, 13.45], [13.07, 3.18, 4.02], [0.54, 7.75, 2.21], [4.37, 8.02, 0.71], [10.98, 13.8, 10.44], [9.89, 3.32, 9.4], [4.81, 12.49, 8.19], [2.19, 5.97, 12.56], [7.36, 2.67, 5.08], [0.82, 11.39, 6.75], [3.95, 1.66, 4.13]], "Te": [[10.11, 1.52, 6.19], [8.14, 11.79, 10.23], [12.2, 9.02, 13.72], [13.34, 13.79, 9.88], [9.17, 11.72, 7.78], [10.94, 7.95, 3.45], [6.83, 8.89, 8.02], [0.89, 9.8, 13.28], [9.77, 7.64, 5.97], [12.96, 6.63, 10.24]]}}, "density": {"method": "The volume that VASP's r²SCAN+rVV10 gave after the learned potential's quench.", "known_error": "It was about 4% under the measured density in 32 chalcogenide glasses and films.", "g_per_cm3": 3.63}, "thermal_conductivity": {"method": "Calculated by the harmonic theory of Allen and Feldman, in r²SCAN+rVV10 without spin, by our plane-wave PAW DFT code. That relaxed the cell's atoms again at its volume, to 0.003 eV/Å, and found its force constants by perturbation theory, at 300 eV and Γ. They were interpolated to 4×4×4 wavevectors, with the long-ranged forces of the Born charges. A mode's diffusivity sums its couplings to the others by the heat flux, and we gave that sum's delta function a Gaussian's standard deviation of 0.55 meV, which is four spacings of the lower half of the modes. The modes have Bose–Einstein statistics, and the structure is frozen at every temperature. Anharmonicity, the long free paths of sound waves, any electrons' heat and a film's interfaces are left out.", "known_error": "It usually reads low, and it failed its check on changes. For about 35 chalcogenide glasses and films at room temperature, it gave a median of about 0.75 of the measured value, and 0.6 to 1.15 for eight in ten. Most bulk selenides read about 0.7, as did Ge₂Sb₂Te₅, the best-measured film, while one laboratory's films and two Te-rich glasses mostly read high. It followed the changes among bulk Ge–Ga–Se glasses, but among like tellurides it did worse than assuming none. Other temperatures are unchecked, and many such glasses soften or crystallise below 600 K.", "at_300_k_w_per_m_k": 0.161, "along_x_y_and_z_at_300_k_w_per_m_k": [0.198, 0.156, 0.128], "by_temperature_w_per_m_k": {"100 K": 0.138, "150 K": 0.149, "200 K": 0.155, "250 K": 0.159, "300 K": 0.161, "400 K": 0.163, "500 K": 0.164, "600 K": 0.164}}, "dielectric_response": {"method": "Perturbation theory in r²SCAN+rVV10 by our DFT code, on one shifted k-point, with the ions' part from the harmonic modes at Γ. One soft mode can dominate that part in a cell.", "known_error": "These weren't checked against measurements, and defect levels in a quenched cell's gap can inflate them. In 99 chalcogenide cells the electronic constant was a median 6% above that of a method in VASP, and the static one 9%. In this cell, the program warned that the k-points may be too few for this response.", "electronic_dielectric_constant": 7.43, "static_dielectric_constant": 10.4, "mean_born_charges_e": {"As": 1.07, "Ge": 2.62, "S": -1.44, "Te": -0.46}}, "run_times": ["r²SCAN+rVV10 relaxation, perturbation theory with a field and Allen–Feldman sums in our DFT code (98 atoms): 662 s on 16 vCPUs (AMD EPYC)."]}